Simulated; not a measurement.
{"formula": "Y3Ag4Si4", "space_group": "Immm", "property": "relaxed structure and formation energy", "method": {"name": "r²SCAN", "program": "dft", "known_error": "On alloys and other crystals with few anions or none in our tests, it missed measured formation enthalpies by 0.05 eV per atom and volumes by 1.5% on average. Its competing phases and elements may have used any of our builds. Put on one zero, their energies agreed within 0.13 meV per atom in nine of ten, but about one magnetic run in fifty ended in another state."}, "notes": ["A learned potential took the relaxation's first steps, and DFT finished it. No distortion of lower symmetry was looked for, except any that an order of spins or orbitals brings, so the crystal may be unstable against one.", "The hull is built from a list of measured and predicted phases of these elements, in the same method. Most of those were relaxed by a learned potential and then loosely by DFT, which in a few left the potential's cell as it was.", "In our tests the cohesive energies of 22 transition metals missed by 0.4 eV per atom on average, and a compound carries its elements' errors in proportion.", "The states at the Fermi level are averaged over about 0.1 eV.", "A label such as Y1 counts that element's sites, in the structure's order.", "The formation energy is relative to hcp Y (ferromagnetic in r²SCAN, unlike the real metal; the moments lower that metal by about 40 meV per Y atom), fcc Ag and diamond Si."], "values": {"formation_energy_eV_per_atom": -0.495, "energy_above_hull_meV_per_atom": 45, "cohesive_energy_eV_per_atom": 4.36, "band_gap_eV": 0.0, "states_at_fermi_level_per_eV_per_atom": 0.37, "unenhanced_sommerfeld_coefficient_mJ_per_K2_per_mol_of_atoms": 0.88, "density_g_per_cm3": 6.17, "volume_Å3_per_atom": 19.83, "magnetic_order": "none", "dimensions_of_bonding": 3, "is_polar": false, "nearest_neighbours_Å": {"Si–Si": 2.33, "Ag–Si": 2.42, "Y–Si": 3.1, "Y–Ag": 3.14}, "neighbours": {"Y1": "4 Ag at 3.14 Å and 8 Si at 3.14 Å", "Y2": "6 Si (4 at 3.10 and 2 at 3.30 Å) and 8 Ag (4 at 3.23, 2 at 3.29 and 2 at 3.40 Å)", "Ag1": "4 Si (2 at 2.60 and 2 at 2.61 Å), 4 Ag at 2.92 Å and 4 Y (2 at 3.29 and 2 at 3.40 Å)", "Ag2": "3 Si (1 at 2.42 and 2 at 2.43 Å) and 6 Y (2 at 3.14 and 4 at 3.23 Å)", "Si1": "1 Si at 2.33 Å, 2 Ag at 2.43 Å and 6 Y (4 at 3.14 and 2 at 3.30 Å)", "Si2": "5 Ag (1 at 2.42, 2 at 2.60 and 2 at 2.61 Å) and 4 Y at 3.10 Å"}, "lowest_mixture_of_other_formulas": [{"formula": "YAgSi", "space_group": "P-62m", "share_of_atoms": 0.545, "formation_energy_eV_per_atom": -0.641, "structure_is_from": "the Materials Project"}, {"formula": "YAg2Si2", "space_group": "I4/mmm", "share_of_atoms": 0.455, "formation_energy_eV_per_atom": -0.419, "structure_is_by_analogy": true}], "energy_above_that_mixture_meV_per_atom": 45}, "structure": {"cell": {"a": 4.055, "b": 4.2, "c": 25.613}, "sites": [["Y", "2a", 0, 0, 0], ["Y", "4j", 0.5, 0, 0.3526], ["Ag", "4i", 0, 0, 0.2516], ["Ag", "4j", 0.5, 0, 0.0935], ["Si", "4i", 0, 0, 0.4545], ["Si", "4j", 0.5, 0, 0.1881]], "relaxed_in": "r²SCAN", "before_relaxation": {"source": "a calculated one from the Alexandria database", "space_group": "Immm", "cell": {"a": 4.029, "b": 4.24, "c": 25.884}, "sites": [["Y", "2a", 0, 0, 0], ["Y", "4j", 0.5, 0, 0.3518], ["Ag", "4i", 0, 0, 0.2517], ["Ag", "4j", 0.5, 0, 0.0931], ["Si", "4i", 0, 0, 0.455], ["Si", "4j", 0.5, 0, 0.1877]]}}, "notes_on_the_results": {"notes": ["Another structure of this formula, one built by analogy with a form of Y₃Cu₄Si₄, in space group Immm too but with its atoms arranged differently, lies 40 meV per atom below the crystal. That structure has a formation energy of −0.536 eV per atom and 19.2 Å³ per atom, and is listed with 11 atoms in its primitive cell. On its own mesh of k-points, that structure's gap is zero in r²SCAN.", "No lower state came from starting with parallel or opposed spins."]}, "run_times": {"relaxation_and_ground_state": ["The learned potential PET-MAD, first guess at the structure, which DFT may not use (11 atoms): 10 s on 4 vCPUs (Intel Xeon).", "r²SCAN single point, 8 runs (11 atoms): from 10 s (200 k-points, light settings) to 30 s (392 k-points) on 4 vCPUs (Intel Xeon), summing to 2.4 min.", "r²SCAN single point, 5 runs (22 atoms, spin-polarised, light settings): from 13 s to 33 s (both of those: 100 k-points) on 16 vCPUs (Intel Xeon), summing to 1.8 min.", "r²SCAN relaxation (11 atoms, 200 k-points, 5 steps): 8 s on 16 vCPUs (Intel Xeon).", "r²SCAN single point with band energies (11 atoms, 200 k-points, bands at 174 k-points): 19 s on 16 vCPUs (Intel Xeon).", "Together these used 46 vCPU-minutes."]}}